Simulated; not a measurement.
{"formula": "NaMgTeI", "space_group": "P3m1", "property": "spin–orbit splittings at the band edges", "method": {"name": "r²SCAN with spin–orbit coupling", "program": "dft", "known_error": "In our tests on 11 semiconductors with no atom heavier than tellurium, r²SCAN's split-off energies were typically 5% under the measured ones (in Carrier and Wei, arXiv:cond-mat/0403409), while its gaps are usually too narrow, and its spin splittings have had only one test against measurement (Sakano et al., arXiv:1205.3005)."}, "notes": ["The bands, and so the gap, were made self-consistent with spin–orbit coupling, with no atom moved.", "The remaining notes are on the crystal's structure and ground state.", "The gap in r²SCAN+rVV10 is typically 20 to 30% too narrow, by our tests.", "With spin–orbit coupling a gap in r²SCAN+rVV10 is usually too narrow, so it needn't be nearer the real one than the gap without."], "caution": "Some of these results are doubtful; see the notes after them.", "structure": {"cell": {"a": 4.487, "c": 7.595}, "sites": [["Na", "1a", 0, 0, 0], ["Mg", "1b", "1/3", "2/3", 0.4109], ["Te", "1c", "2/3", "1/3", 0.2718], ["I", "1b", "1/3", "2/3", 0.7721]], "relaxed_in": "r²SCAN+rVV10", "starting_structure": "a calculated one from the Alexandria database"}, "values": {"r²SCAN_gap_without_the_coupling_eV": 3.34, "r²SCAN_gap_with_the_coupling_eV": 3.08, "valence_top_at": "Γ", "conduction_bottom_at": "Γ", "valence_spin_splitting_meV": 0, "valence_spin_splitting_coefficient_α_eV_Å": "under 0.05", "conduction_spin_splitting_meV": 0, "conduction_spin_splitting_coefficient_α_eV_Å": 0.1}, "ground_state": {"method": "r²SCAN+rVV10", "program": "dft", "energy_above_hull_meV_per_atom": 52, "magnetic_order": "none"}, "notes_on_the_results": {"notes": ["Without the coupling, the valence edge at Γ has three levels within 333 meV. With it, the second pair of levels there lies 207 meV lower than the first, and the third 647 meV lower. The closest fit to one threefold level has a split-off energy of 458 meV. That doesn't count as a value, since levels so far apart may be unrelated, and fit by chance.", "Without the coupling, the conduction edge isn't a threefold level that lies clear of the other bands, so it gets no split-off energy.", "Spins at the valence edge: the band's two branches lie within 1 meV of each other. Near Γ they have no splitting that is linear in k, or one with a coefficient under 0.05 eV Å.", "Spins at the conduction edge: the band's two branches lie within 1 meV of each other. Near Γ they part by 2αk, with a linear coefficient α of 0.10 eV Å across [0 0 1] and next to nothing along it. The spins circle round the point at right angles to k, in Rashba's pattern. Their component along any one axis makes up at most 50% of their squared length, with each direction of k weighted by its splitting squared. Rashba's pattern makes up 100% of the spins' squared length, with the same weights."]}, "run_times": {"this_property": ["r²SCAN single point, 2 runs (4 atoms): 5 s (75 k-points) and 9 s (375 k-points) on 4 vCPUs (Intel Xeon).", "r²SCAN single point with band energies, 2 runs (4 atoms, 75 k-points): 8 s (bands at 15 k-points) and 16 s (bands at 68 k-points) on 4 vCPUs (Intel Xeon).", "r²SCAN+SOC single point with band energies (4 atoms, 75 k-points, with a search for the band edges over many further k-points): 8 s on 16 vCPUs (Intel Xeon).", "Together these used 4.7 vCPU-minutes."]}}